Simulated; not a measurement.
{"material": "amorphous La₅₇Hf₄₃ oxide", "nominal_atomic_percent": {"Hf": 15.84, "La": 20.99, "O": 63.17}, "how_its_cells_were_made": "The learned potential PET-MAD-S 1.6 cooled 6 melts of about 101 atoms (starting temperature 4400 to 4500 K) at 97 to 98 K/ps, with its pressure corrected to DFT's, to 45% of their starting temperature, and then to 300 K in a few ps. VASP, in r²SCAN+rVV10 without spin, then relaxed each glass's atoms and volume at 0 K. Springs kept the hot anions from pairing. So fast a quench leaves more disorder than a real glass has, and the composition may really crystallise or unmix.", "cell": "Number 4 of 6. One cell's values scatter about the glass's.", "atoms_in_the_cell": {"Hf": 16, "La": 20, "O": 62}, "structure": {"method": "A learned potential's quench, last relaxed in r²SCAN+rVV10 by our DFT code.", "cubic_cell_side_angstrom": 11.234, "positions_angstrom": {"Hf": [[3.71, 6.84, 0.83], [10.96, 4.11, 2.33], [2.43, 9.6, 3.16], [8.18, 2.45, 2.11], [3.7, 4.46, 6.71], [2.8, 1.27, 1.39], [5.63, 0.72, 2.74], [8.98, 10.19, 1.45], [8.74, 11.04, 4.48], [9.48, 1.45, 7.67], [1.34, 2.6, 7.91], [3.9, 0.58, 5.85], [8.19, 5.41, 3.69], [7.43, 1.16, 10.23], [1.77, 9.79, 10.82], [3.77, 8.02, 6.27]], "La": [[4.98, 4.14, 3.14], [4.1, 1.01, 9.28], [10.88, 1.37, 10.94], [5.29, 4.49, 9.83], [7.28, 6.68, 0.55], [6.63, 2.71, 6.15], [9.52, 8.88, 9.41], [7.26, 6.31, 7.27], [2.16, 4.19, 11.14], [6.73, 10.07, 7.32], [0.08, 7.34, 1.3], [1.32, 6.68, 8.35], [5.38, 9.43, 11.21], [1.03, 10.21, 7.1], [1.78, 6.14, 4.24], [9.66, 4.68, 9.98], [10.44, 4.42, 6.0], [10.15, 8.22, 5.06], [0.54, 1.31, 4.07], [6.17, 8.58, 3.85]], "O": [[9.67, 3.19, 0.97], [3.51, 9.92, 9.96], [8.49, 11.17, 8.75], [0.55, 3.31, 9.6], [3.21, 3.41, 8.58], [6.55, 1.64, 1.06], [8.77, 0.74, 0.55], [3.55, 6.39, 7.52], [0.91, 8.9, 9.3], [2.49, 1.02, 7.37], [0.02, 0.81, 8.55], [9.64, 9.49, 3.15], [2.37, 6.44, 10.52], [10.56, 10.89, 5.31], [1.57, 4.41, 6.81], [0.79, 3.8, 4.03], [10.54, 5.99, 3.12], [7.81, 9.1, 0.33], [5.17, 7.14, 10.6], [5.39, 0.82, 7.16], [1.16, 2.6, 1.56], [10.38, 8.85, 7.24], [5.2, 11.0, 4.5], [7.33, 4.45, 2.0], [8.91, 6.2, 5.48], [1.87, 0.54, 10.83], [6.09, 10.99, 9.74], [4.13, 2.67, 5.66], [10.44, 5.72, 8.07], [11.13, 2.22, 6.46], [1.46, 11.18, 2.29], [7.26, 10.63, 2.76], [8.73, 3.32, 7.1], [3.97, 2.01, 2.87], [5.6, 4.53, 7.41], [7.41, 5.32, 9.73], [5.78, 7.89, 6.17], [9.56, 6.98, 10.98], [7.77, 7.14, 2.86], [0.13, 5.12, 0.62], [4.16, 10.86, 1.69], [7.98, 9.37, 5.31], [9.32, 3.66, 3.61], [6.64, 4.84, 4.74], [3.7, 2.38, 0.0], [6.15, 2.43, 9.47], [3.79, 5.37, 4.89], [9.52, 1.06, 3.04], [4.51, 5.0, 0.92], [9.05, 2.28, 9.53], [7.53, 8.22, 8.48], [3.74, 9.86, 6.91], [0.96, 8.37, 3.47], [5.17, 7.83, 1.87], [6.75, 2.16, 3.68], [10.74, 9.9, 0.31], [2.31, 5.93, 2.09], [1.64, 7.83, 6.25], [2.25, 10.96, 4.8], [2.41, 8.65, 1.16], [3.66, 8.34, 4.26], [8.16, 0.8, 6.17]]}}, "density": {"method": "The volume that VASP's r²SCAN+rVV10 gave after the learned potential's quench.", "known_error": "It was 4% from the measured density (root mean square) in 45 oxide glasses and dense films.", "g_per_cm3": 7.76}, "thermal_conductivity": {"method": "Calculated by the harmonic theory of Allen and Feldman, in r²SCAN+rVV10 without spin, by our plane-wave PAW DFT code. That relaxed the cell's atoms again at its volume, to 0.003 eV/Å, and found its force constants by perturbation theory, at 500 eV and Γ. They were interpolated to 4×4×4 wavevectors, with the long-ranged forces of the Born charges. A mode's diffusivity sums its couplings to the others by the heat flux, and we gave that sum's delta function a Gaussian's standard deviation of 0.95 meV, which is four spacings of the lower half of the modes. The modes have Bose–Einstein statistics, and the structure is frozen at every temperature. Anharmonicity, the long free paths of sound waves, any electrons' heat and a film's interfaces are left out.", "known_error": "It usually reads low, and it failed its check on films. For about 55 bulk oxide glasses at room temperature, it gave a median 0.8 of the measured value, and 0.65 to 1.1 for eight in ten. About a quarter of those were measured as diffusivities, which we multiplied by our own heat capacities. For 19 oxide and nitride films the median was 0.8 too, but that range was 0.5 to 1.6, and it predicted the changes between one laboratory's films no better than assuming none. In–Zn and In–Ga–Zn oxides read 0.45 to 0.75, and no oxide of Hf or Zr could be checked. Other temperatures are nearly unchecked, and the cold values can be much lower still, as Si₃N₄'s was at 100 K.", "at_300_k_w_per_m_k": 0.773, "along_x_y_and_z_at_300_k_w_per_m_k": [0.829, 0.756, 0.734], "by_temperature_w_per_m_k": {"100 K": 0.425, "150 K": 0.565, "200 K": 0.662, "250 K": 0.728, "300 K": 0.773, "400 K": 0.827, "500 K": 0.855, "600 K": 0.872}}, "dielectric_response": {"method": "Perturbation theory in r²SCAN+rVV10 by our DFT code, on a shifted 2×2×2 mesh, with the ions' part from the harmonic modes at Γ. One soft mode can dominate that part in a cell.", "known_error": "These weren't themselves checked against measurements. In 356 oxide cells both constants were a median 2% above those of a method in VASP, whose static constant erred by about 25% against measured oxides. That one was 1.6 to 1.8 times too high for five of nine films with much La or Zr, and only 0.4 to 0.6 of the four highest measured constants, those of Nb₂O₅, SrTa₂O₆, LaLuO₃ and a bismuth borate.", "electronic_dielectric_constant": 4.38, "static_dielectric_constant": 25.2, "mean_born_charges_e": {"Hf": 4.78, "La": 4.21, "O": -2.59}}, "run_times": ["r²SCAN+rVV10 relaxation, perturbation theory with a field and Allen–Feldman sums in our DFT code (98 atoms): 809 s on 16 vCPUs (AMD EPYC)."]}